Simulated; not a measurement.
{"formula": "BaNp(PO4)2", "space_group": "C2/c", "property": "magnetic ordering temperature, exchange couplings and magnons", "method": {"name": "r²SCAN+U (U = 1 eV on Np) fit to collinear orders' energies, with a classical Monte Carlo", "program": "The DFT code and UppASD 6.0.2", "known_error": "Our tests had too few crystals with such spins to give its error."}, "notes": ["These values belong to the calculated collinear order, which may well not be the real one, and another order would have others.", "The couplings are from the energies of collinear orders, with the relaxed crystal held. 15 runs were made, in cells of up to 48 atoms. The k-meshes have 15 to 30 points.", "The Curie–Weiss temperature is much rougher than an ordering temperature, and can have the wrong sign where couplings compete.", "With the same couplings, quantum spins S would have mean-field and Curie–Weiss temperatures (S + 1)/S times as large as these classical ones.", "With a U the couplings and magnons may still be too strong. Classical spins order too low, which can hide that in the temperature.", "The remaining notes are on the crystal's structure and ground state.", "The ground state's moments on neptunium are the spins alone, without the orbital moments that spin–orbit coupling brings. The real moments on neptunium, and their order, may be quite different, or they may vanish.", "With spin–orbit coupling a gap in r²SCAN+U is usually too narrow, so it needn't be nearer the real one than the gap without.", "r²SCAN+U can choose the wrong magnetic order, or give one to a crystal that really has none."], "caution": "Some of these results are doubtful; see the notes after them.", "structure": {"cell": {"a": 12.663, "b": 5.399, "c": 9.465, "beta": 102.38}, "sites": [["Ba", "4c", 0.25, 0.25, 0], ["Np", "4e", 0, 0.1848, 0.25], ["P", "8f", 0.0876, 0.2618, 0.6106], ["O", "8f", 0.0313, 0.1857, 0.9097], ["O", "8f", 0.1089, 0.4838, 0.1845], ["O", "8f", 0.122, 0.2806, 0.4639], ["O", "8f", 0.1511, 0.0526, 0.7035]], "relaxed_in": "r²SCAN+U (U = 1 eV on Np)", "starting_structure": "a calculated one from the Materials Project"}, "values": {"neel_temperature_K": null}, "ground_state": {"method": "r²SCAN+U", "program": "dft", "energy_above_hull_meV_per_atom": 0, "magnetic_order": "antiferromagnetic", "kind_of_order_is_decided_in_this_method": false}, "notes_on_the_results": {"notes": ["Because of the f moments of Np, none of the figures below is given as a value.", "They are fitted to E = −Σ J e·e over pairs of unit vectors, so a positive J favours parallel spins. There are 6 couplings, out to 8.5 Å, which take in those of longer bonds. Of the couplings, 1 is too small to tell from none, and taken as none. The fit misses the energies by 0.00 meV per spin, where those energies span 0.58 meV per spin. The spins are Np 3.0 μB, by the orders' net moments. Spin–orbit coupling is left out, and the functional describes the f moments of Np badly, so what follows may be far from the truth.", "The chief couplings in meV, each with the first atom's number of such neighbours and how their spins lie: Np–Np −0.11 (2 at 5.14 Å, opposed), +0.17 (2 at 5.40 Å, parallel), −0.06 (2 at 5.83 Å, opposed), 0.00 (4 at 6.88 Å, parallel), 0.00 (2 at 7.08 Å, opposed).", "All of one atom's couplings add up to: Np +0.71 meV. In such a sum each counts as positive where it favours this order. In the model, parallel spins lie 0.34 meV per spin above this order, with the structure held.", "In the model this order is stable against every small turn, so no spiral, canting or other order lies lower.", "In a classical Monte Carlo (UppASD) it orders at 1.6 K, against 2.7 K in mean field. In one direction its order has next to no stiffness, since its layers or chains are hardly coupled or since couplings cancel, and a lone layer or chain of such spins never quite orders. So the Monte Carlo's figure is only an estimate: the temperature at which the order spreads across the finite sample that was simulated, or across one of its layers. Whether and where the real crystal orders would depend on its anisotropy and on quantum fluctuations, which are left out. The Curie–Weiss temperature is +0.08 K.", "Magnons, by UppASD's linear spin-wave theory without anisotropy: their band is 0.70 meV wide, and long waves travel at 0.21 km/s in the fastest direction and 0.04 in the slowest.", "The remaining notes are on the crystal's structure and ground state.", "The magnetic order is undecided, since the lowest states are too close to rank with confidence.", "The gap depends on the order: in r²SCAN+U and on the same k-points, another state, with a net moment of 3.0 μB per formula unit, has a gap that is 0.12 eV narrower."]}, "run_times": {"this_property": ["r²SCAN+U single point, 2 runs (24 atoms, 30 k-points, spin-polarised): 84 s to 2.0 min each on 4 vCPUs (AMD EPYC).", "r²SCAN+U single point, 13 runs (48 atoms, spin-polarised): from 49 s (15 k-points) to 1.9 min (24 k-points) on 16 vCPUs (AMD EPYC), summing to 17 min.", "UppASD, classical Heisenberg Monte Carlo temperature scan with the model's ground state and spin waves (2 spins and 12 couplings per cell, supercells of some thousands of spins): 21 s on 16 vCPUs (AMD EPYC).", "Together these used 4.8 vCPU-hours."]}}